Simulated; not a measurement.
{"formula": "Pb2NbO2(SeO3)2Cl", "space_group": "P2_1", "property": "point defect", "of": {"defect": "Cl on O's site", "site": ["O", "2a", 0.3289, 0.505, 0.7648]}, "method": {"name": "HSE06 supercell at one k-point, with the atoms held where r²SCAN left them after a search in PBEsol, and corrected for its size", "program": "VASP 6.6.1, with our DFT code for the band gap and the permittivities, and pydefect 0.10.1 for the correction"}, "notes": ["VASP then ran HSE06 on four of the defect's structures and on the perfect cell, with the atoms held. Those are the states that were stable in r²SCAN or might become so, and the hybrid hasn't tested any other charge. The valence-band top is the perfect cell's highest level, moved by r²SCAN's step from its k-point to the true top, and the gap of 3.6 eV is HSE06's by our DFT code. These values leave out spin–orbit coupling, which hardly changes the ground state's gap.", "Only the nearest neighbours are listed, so longer bonds may be left out.", "In such a compound of Nb and Pb, HSE06's gap may be too wide as well as too narrow, and the levels' depths err with it.", "The remaining notes are on the crystal's structure and ground state.", "The gap in r²SCAN is typically 20 to 30% too narrow, by our tests."], "caution": "Some of these results are doubtful; see the notes after them.", "structure": {"cell": {"a": 8.656, "b": 5.429, "c": 10.803, "beta": 112.31}, "sites": [["Pb", "2a", 0.1837, 0, 0.202], ["Pb", "2a", 0.3122, 0.4523, 0.5213], ["Nb", "2a", 0.342, 0.4465, 0.9302], ["Se", "2a", 0.1142, 0.9479, 0.7932], ["Se", "2a", 0.483, 0.4443, 0.2715], ["Cl", "2a", 0.1421, 0.9306, 0.4523], ["O", "2a", 0.0918, 0.3998, 0.2654], ["O", "2a", 0.1262, 0.2184, 0.8807], ["O", "2a", 0.1759, 0.7344, 0.923], ["O", "2a", 0.3185, 0.3815, 0.1267], ["O", "2a", 0.3289, 0.505, 0.7648], ["O", "2a", 0.421, 0.6967, 0.3339], ["O", "2a", 0.4383, 0.2198, 0.3672], ["O", "2a", 0.4695, 0.1415, 0.9637]], "relaxed_in": "r²SCAN", "starting_structure": "a measured one from the Crystallography Open Database"}, "values": {"host_band_gap_eV": 3.59, "stable_charges": [1, -1], "transition_levels": [{"charges": "+1/-1", "above_valence_band_eV": 2.73, "below_conduction_band_eV": 0.86}]}, "ground_state": {"method": "r²SCAN", "program": "our DFT code", "energy_above_hull_meV_per_atom": 0, "magnetic_order": "none"}, "notes_on_the_results": {"notes": ["Charges from +1 to −1 were calculated, in a supercell of 56 atoms whose images lie 10.2 Å apart. There, at one mean-value k-point, away from Γ, VASP relaxed twelve defect structures with PBEsol, and then, with r²SCAN, the best at each charge that the defect held. A relaxation stops, often at its first step in the second functional, once it is predicted to gain under 4 meV more in the first or 8 meV in the second, and that gain is counted. One that runs out of steps may have up to 50 meV left. The size correction (after Kumagai and Oba) uses a static permittivity of 13 to 29 by axis. Of three sites it is on the one that is lowest at a charge of +1, by 0.46 and 0.82 eV in PBEsol. Its other charges were started only there, and on another site its levels may differ. Of the eight sites that O has, only three were calculated.", "As the Fermi level rises through the gap, the defect's charge goes from +1 to −1. (+1/−1) lies 2.73 eV above the valence-band top and 0.86 eV below the conduction-band bottom. It takes more than one electron at once (negative U), and there the charge 0 lies 0.26 eV higher.", "Counting from the valence-band top, the study from r²SCAN's energies, in the same gap, has (+1/−1) at 2.64 eV.", "At a charge of +1, it has 1 Nb at 2.39 Å and 1 Pb at 2.84 Å, where O had 1 Nb at 1.78 Å and 1 Pb at 2.59 Å, and lies 0.5 Å off the site. At a charge of −1, it has 1 Nb at 2.63 Å, 1 Pb at 2.91 Å, 4 O at 3.00 to 3.12 Å and 2 Se at 3.15 to 3.20 Å, where O had 1 Nb at 1.78 Å, 1 Pb at 2.59 Å, 4 O at 2.82 to 2.96 Å and 2 Se at 3.00 to 3.12 Å, and one O atom has moved 1.1 Å off its site.", "At a charge of −1, HSE06 leaves a force of 0.9 eV/Å, net of any in the perfect cell, on an atom, so that state might gain up to some tenths of an eV by relaxing.", "At a charge of −1 the extra electrons spread widely from each of the search's usual starting structures that settled in PBEsol, whose conduction band lies too low. So three distorted starting structures were relaxed again at a k-point where that band lies 0.33 eV higher. The lowest structure that kept those electrons localised was relaxed in r²SCAN at the usual k-point, and kept them there too."], "on_the_method": {"known_error": "This sort of defect wasn't checked systematically, but donors' levels deeper than 0.1 eV were 0.3 eV from measured ones on average, and anion vacancies' 0.5 eV."}}, "run_times": {"this_property": ["Our DFT code, r²SCAN single point (28 atoms, 24 k-points): 23 s on 4 vCPUs (AMD EPYC).", "Our DFT code, r²SCAN single point (28 atoms, 96 k-points): 22 s on 16 vCPUs (AMD EPYC).", "Our DFT code, HSE06 single point with band energies (28 atoms, 30 k-points, bands at 2 k-points): 3.6 min on 32 vCPUs (Intel Xeon).", "Our DFT code, r²SCAN single point with band energies (28 atoms, 50 k-points, bands at 4 k-points): 15 s on 16 vCPUs (AMD EPYC).", "Our DFT code, r²SCAN DFPT Γ-point phonons, permittivity and Born charges with their ground state (28 atoms, 36 k-points, further k-points of its own for the field's response): 2.9 min on 16 vCPUs (AMD EPYC).", "pydefect, finite-size charge corrections, 17 runs: 2 to 3 s each on 4 vCPUs (AMD EPYC), summing to 40 s.", "Its runs, timed or not, include those on the perfect crystal, and the semilocal search for the defect's structures."]}}